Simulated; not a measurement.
{"formula": "BaHfSe3", "space_group": "P-1", "property": "phonon spectrum", "method": {"name": "harmonic phonons by finite displacements in r²SCAN+rVV10", "program": "The DFT code for the forces and phonopy 4.13 for the dynamical matrices, with our own scripts for the force constants, their interpolation and the sums", "known_error": "In our tests of r²SCAN on insulators without moments, the highest optical frequency at Γ, without any longitudinal shift, was typically 1.3% from the measured one (91 crystals) and the entropy at 298 K 1.2% (62), with nine in ten within about 6 and 4%, but one soft polar mode was 30% too low. Those tests had phonopy's usual interpolation, and not this one, which hasn't been tested against measurement. It's least sure for the softest sound waves, which it can make too stiff or too soft, and so for the displacements, above all in layers, chains or molecules."}, "notes": ["The force constants are from frozen waves at 8 distinct wavevectors, on a superlattice that is at least 12 Å across. The softest waves were calculated again with more k-points.", "The band gap in r²SCAN+rVV10 is too small for Born charges, so the LO–TO splitting is left out near Γ, and the top of each band of modes may be too low. So may the highest frequency, and any gap between the bands may be too wide or not be real.", "The sums over the modes are given whether or not the crystal survives to each temperature, and leave out anharmonicity and thermal expansion.", "An instability between the calculated wavevectors could be missed, as could a weak one to a uniform strain.", "The Debye temperature is that of a Debye spectrum with the same mean frequency, and can lie far from the usual one, which rests on the sound waves.", "Wavevectors q are in the reciprocal axes of the conventional cell.", "The values leave out spin–orbit coupling.", "The remaining notes are on the crystal's structure and ground state.", "The ground state's two gaps alone don't show whether spin–orbit coupling has inverted the bands.", "With spin–orbit coupling a gap in r²SCAN+rVV10 is usually too narrow, unless the bands are inverted, so it needn't be nearer the real one than the gap without."], "caution": "Some of these results are doubtful; see the notes after them.", "structure": {"cell": {"a": 6.475, "b": 7.171, "c": 7.162, "alpha": 60.03, "beta": 80.44, "gamma": 89.01}, "sites": [["Ba", "2i", 0.2334, 0.6599, 0.6715], ["Hf", "1a", 0, 0, 0], ["Hf", "1d", 0.5, 0, 0], ["Se", "2i", 0.2118, 0.148, 0.1935], ["Se", "2i", 0.2265, 0.6579, 0.1565], ["Se", "2i", 0.3099, 0.188, 0.6546]], "relaxed_in": "r²SCAN+rVV10", "starting_structure": "a calculated one from the Alexandria database"}, "values": {"has_imaginary_modes": null, "highest_frequency_cm-1": 236, "optical_frequencies_at_gamma_cm-1": [26, 29, 36, 40, 43, 46, 57, 63, 65, 82, 88, 102, 108, 115, 122, 132, 141, 147, 152, 167, 177, 180, 186, 189, 193, 226, 236], "frequencies_at_zone_boundary_cm-1": {"q = (0, 1/2, 0)": [8, 27, 36, 36, 41, 43, 50, 52, 67, 69, 72, 77, 85, 88, 106, 115, 116, 120, 134, 139, 148, 152, 163, 181, 188, 196, 199, 215, 219, 232], "q = (0, 1/2, 1/2)": [17, 19, 33, 37, 41, 45, 54, 59, 62, 64, 68, 73, 86, 91, 105, 115, 116, 122, 134, 140, 150, 151, 164, 179, 187, 196, 198, 219, 219, 232], "q = (1/2, 1/2, 0)": [22, 26, 39, 43, 51, 57, 59, 68, 74, 75, 83, 83, 99, 100, 104, 107, 110, 114, 142, 146, 146, 148, 184, 187, 189, 192, 202, 204, 213, 215], "q = (1/2, 1/2, 1/2)": [22, 29, 35, 40, 50, 56, 63, 64, 70, 75, 80, 87, 98, 98, 106, 110, 111, 116, 141, 146, 146, 148, 184, 186, 187, 190, 203, 208, 212, 213], "q = (0, 0, 1/2)": [22, 30, 32, 32, 42, 47, 49, 55, 62, 64, 73, 76, 77, 94, 103, 111, 117, 125, 131, 141, 148, 150, 165, 176, 187, 194, 199, 220, 220, 233], "q = (1/2, 0, 0)": [24, 26, 28, 40, 41, 45, 53, 55, 59, 64, 76, 78, 96, 102, 105, 108, 108, 112, 137, 138, 146, 147, 180, 180, 188, 189, 204, 204, 224, 225], "q = (1/2, 0, 1/2)": [26, 28, 39, 46, 48, 49, 58, 61, 67, 75, 80, 86, 92, 102, 107, 107, 111, 123, 138, 139, 149, 150, 179, 184, 187, 188, 203, 208, 214, 217]}, "dispersion_cm-1": {"(ζ, 0, 0)": {"ζ = 0": [0, 0, 0, 26, 29, 36, 40, 43, 46, 57, 63, 65, 82, 88, 102, 108, 115, 122, 132, 141, 147, 152, 167, 177, 181, 186, 189, 193, 226, 236], "ζ = 1/4*": [16, 20, 29, 34, 40, 44, 45, 53, 56, 61, 64, 78, 83, 97, 104, 109, 114, 133, 137, 139, 144, 148, 156, 178, 184, 185, 192, 203, 224, 234], "ζ = 1/2": [24, 26, 28, 40, 41, 45, 53, 55, 59, 64, 76, 78, 96, 102, 105, 108, 108, 112, 137, 138, 146, 147, 180, 180, 188, 189, 204, 204, 224, 225]}, "(0, ζ, 0)": {"ζ = 0": [0, 0, 0, 26, 29, 36, 40, 43, 46, 57, 63, 65, 82, 88, 102, 108, 115, 122, 132, 141, 147, 152, 167, 177, 181, 186, 189, 193, 226, 236], "ζ = 1/4*": [14, 22, 31, 34, 39, 40, 43, 48, 52, 65, 68, 76, 81, 89, 105, 109, 117, 120, 132, 140, 148, 152, 165, 181, 185, 188, 197, 200, 228, 231], "ζ = 1/2": [8, 27, 36, 36, 41, 43, 50, 52, 67, 69, 72, 77, 85, 88, 106, 115, 116, 120, 134, 139, 148, 152, 163, 181, 188, 196, 199, 215, 219, 232]}, "(0, 0, ζ)": {"ζ = 0": [0, 0, 0, 26, 29, 36, 40, 43, 46, 57, 63, 65, 82, 88, 102, 108, 115, 122, 132, 141, 147, 152, 167, 177, 181, 186, 189, 193, 226, 236], "ζ = 1/4*": [20, 23, 27, 32, 38, 42, 46, 49, 53, 59, 69, 70, 80, 94, 102, 112, 114, 124, 131, 140, 147, 151, 166, 176, 185, 190, 193, 205, 229, 232], "ζ = 1/2": [22, 30, 32, 32, 42, 47, 49, 55, 62, 64, 73, 76, 77, 94, 103, 111, 117, 125, 131, 141, 148, 150, 165, 176, 187, 194, 199, 220, 220, 233]}}, "density_of_states": {"bin_width_cm-1": 20, "percent_of_modes": [1, 11, 15, 12, 7, 12, 7, 11, 3, 11, 7, 5]}, "mean_frequency_cm-1": 114, "mean_frequency_by_element_cm-1": {"Ba": 61, "Hf": 103, "Se": 134}, "debye_temperature_of_the_mean_frequency_K": 218, "widest_gap_cm-1": 0, "zero_point_energy_meV_per_atom": 21.1, "vibrational_free_energy_meV_per_atom": {"50 K": 19, "100 K": 11, "200 K": -18, "298 K": -59, "600 K": -230, "1000 K": -516}, "vibrational_entropy_J_per_K_mol_atoms": {"50 K": 9.2, "100 K": 20.4, "200 K": 35.4, "298 K": 44.9, "600 K": 62.1, "1000 K": 74.8}, "isochoric_heat_capacity_J_per_K_mol_atoms": {"50 K": 12.4, "100 K": 19.5, "200 K": 23.3, "298 K": 24.2, "600 K": 24.7, "1000 K": 24.9}, "isochoric_specific_heat_at_298_K_J_per_g_K": 0.219, "mean_on_site_force_constant_N_per_m": {"Ba": 37, "Hf": 157, "Se": 99}, "rms_displacement_along_one_axis_at_298_K_Å": null, "rms_displacement_along_one_axis_at_0_K_Å": null, "rms_displacement_by_axis_at_298_K_Å": null}, "ground_state": {"method": "r²SCAN+rVV10", "program": "dft", "energy_above_hull_meV_per_atom": 43, "magnetic_order": "none"}, "notes_on_the_results": {"notes": ["For the interpolation, each force constant is shared among its pair's periodic images, with weights that fall as the seventh power of their distance, and the shares are then adjusted to meet Born and Huang's conditions of rotational invariance and zero stress. That leaves the modes at the superlattice's own wavevectors as they were calculated.", "With so small a gap the electrons are smeared by 0.15 eV, as a metal's are, which can put some of them across it.", "The zone's boundary is listed only where a wave doubles the cell. The softest mode there has 46% of its kinetic energy on Se and 45% on Hf. Hf moves furthest.", "The spectrum has no gap wider than 6 cm⁻¹.", "A mode at Γ or on the zone's boundary is too soft, beside the calculation's noise, to be sure of its frequency or that it's real, so the displacements are unsettled and may be far off, and the sums at 50 to 200 K are less sure than the rest.", "The dispersion's lines are in the reciprocal axes of the conventional cell, and run from Γ up to the wave that doubles the primitive cell. A point with * is interpolated, which is least sure for the lowest branches, and can make a real mode imaginary, or an imaginary one real. Without the LO–TO splitting, its longitudinal modes may be too low at ζ = 0, and any interpolated point is less sure.", "The remaining notes are on the crystal's structure and ground state.", "The crystal lies 43 meV per atom above another structure of this formula, one from our own calculations in space group Pnma.", "In r²SCAN+rVV10, a gap as narrow as this crystal's is often half the real one, or less."]}, "run_times": {"this_property": ["r²SCAN+rVV10 single point, 221 runs: from 27 s (10 atoms, 288 k-points) to 2.9 min (20 atoms, 256 k-points) on 16 vCPUs, summing to 4.9 h.", "phonopy, phonon spectrum and thermal properties from given force constants (10 atoms): 2 s on 4 vCPUs (AMD EPYC).", "phonopy, phonon spectrum and thermal properties from given force constants (10 atoms): 1 s on 1 vCPU (Intel Xeon).", "phonopy, phonon density of states from given force constants (10 atoms): 1 s on 1 vCPU (Intel Xeon).", "phonopy, phonon dispersion from given force constants (10 atoms): 1 s on 1 vCPU (Intel Xeon).", "Together these used 79 vCPU-hours."]}}